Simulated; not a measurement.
{"formula": "BaLa2In2O7", "space_group": "P4_2/mnm", "property": "point defect", "of": {"defect": "Sn on In's site"}, "method": {"name": "r²SCAN supercell at one k-point, searched from several starting structures in PBEsol, corrected for its size, and set against HSE06's band edges", "program": "VASP 6.6.1, with our DFT code for the band edges and the permittivity, and pydefect 0.10.1 for the correction"}, "notes": ["Charges from +1 to −1 were calculated, in a supercell of 96 atoms whose images lie 8.4 Å apart. There, at one mean-value k-point, away from Γ, VASP relaxed ten defect structures with PBEsol, and then, with r²SCAN, the best at each charge that the defect held. A relaxation stops, often at its first step in the second functional, once it is predicted to gain under 4 meV more in the first or 8 meV in the second, and that gain is counted. One that runs out of steps may have up to 50 meV left. The size correction (after Kumagai and Oba) uses a static permittivity of 22.", "The remaining notes are on the crystal's structure and ground state.", "The gap in r²SCAN is typically 20 to 30% too narrow, by our tests."], "caution": "Some of these results are doubtful; see the notes after them.", "structure": {"cell": {"a": 5.942, "c": 20.798}, "sites": [["Ba", "4f", 0.2421, 0.2421, 0], ["La", "8j", 0.2257, 0.2257, 0.1846], ["In", "8j", 0.2424, 0.2424, 0.3989], ["O", "4e", 0, 0, 0.0914], ["O", "4e", 0, 0, 0.3679], ["O", "4g", 0.2969, 0.7031, 0], ["O", "8h", 0, 0.5, 0.1131], ["O", "8j", 0.3136, 0.3136, 0.29]], "relaxed_in": "r²SCAN", "starting_structure": "a measured one from the Crystallography Open Database"}, "values": {"host_band_gap_eV": 4.08, "stable_charges": [1, 0], "further_charges_may_be_stable": true, "transition_levels": [{"charges": "+1/0", "above_valence_band_eV": null, "below_conduction_band_eV": null}], "formation_energy_with_fermi_level_at_valence_band_top_eV": {"+1": -2.33, "0": null, "-1": 5.81}, "formation_energy_with_fermi_level_in_mid_gap_eV": -0.29, "growth_for_these_energies": {"favours_the_defect": "most", "chemical_potentials_from_elements_at_0_K_eV": {"Sn": -0.26, "In": 0.0}, "in_equilibrium_with": ["elemental In", "solid LaInO₃ from the Materials Project", "solid La₂O₃ from the Materials Project", "solid Ba₂SnO₄ from the Materials Project"]}, "unpaired_electrons": {"+1": 0, "0": 1}}, "ground_state": {"method": "r²SCAN", "program": "our DFT code", "energy_above_hull_meV_per_atom": 0, "magnetic_order": "none"}, "notes_on_the_results": {"notes": ["Aligned by the mean electrostatic potential, HSE06's valence-band top lies 0.65 eV below r²SCAN's, and its conduction-band bottom 0.17 eV above r²SCAN's, whose gap is 3.27 eV with the supercell's settings. Unless it is said below, a deep level stays put while those edges move, so its depth changes by that edge's shift.", "It isn't known whether the defect can turn negative.", "At a charge of +1, it has 6 O at 2.05 to 2.19 Å, where In had 6 O at 2.12 to 2.34 Å. At a charge of 0 the defect has the localised electron. 27% of its orbital is on one Sn, with 14% in all on two In nearby. The Sn's 6 bonds to O, of 2.05 to 2.19 Å, lengthen by between 0.06 and 0.19 Å.", "The following capture's numbers are only for information, and aren't settled, since the energy of one of its two charges isn't. At a charge of 0 the defect can capture a hole from the valence-band top, which frees 3.89 eV. The atoms then move, by 2.1 amu^½ Å in mass-weighted distance, and give 0.84 eV to phonons, so the emission peaks at 3.05 eV. Of that relaxation, 0.18 eV is the correction for the cell's size, mostly for the ions' polarisation beyond it. The motion and its forces are only those within the cell. By the forces that set off that motion, the phonons' mean energy is 65 meV, and so the Huang–Rhys factor is 13. That makes the band 0.55 eV wide at half its height in the cold, and 0.60 eV at 300 K. The two states' parabolas cross 2.8 eV up, which is the classical barrier to capture without light. Any error in HSE06's gap passes into these energies.", "At a charge of 0 the electron is loosely trapped. In our tests such ones came out up to 1.1 eV deeper than in HSE06, so that charge's energy and levels aren't settled.", "These numbers aren't settled, and are only for information. With the Fermi level at the valence-band top, the formation energy came out at 1.56 eV at a charge of 0. A localised carrier's energy is from an orbital of the distorted cell without it, and moves with its band edge from r²SCAN to HSE06. Counted from the valence-band top, the runs put the level (+1/0) at 3.89 eV.", "O₂ is taken as no richer than at 1000 K and 1 bar, and all else is at 0 K. With the Fermi level less than 2.33 eV above the valence-band top its energy is below zero, so it would form until it had pushed the Fermi level back.", "Only the nearest neighbours are listed, so longer bonds may be left out. HSE06 often makes so wide a gap too narrow, by a few tenths of an eV or, in the widest, by over 2 eV, so levels may lie further from one edge or both than is given, and one just inside the true gap may be missed. The edges' error also passes into the formation energies of charged states, and of those with a shallow or localised carrier."], "on_the_method": {"known_error": "Twenty donors' levels were 0.15 eV from measured ones on average, but the seven deeper than 0.1 eV were 0.4 off and the worst 1.4; formation energies were 0.5 eV off for Schottky and Frenkel pairs, nearly all in halides, and a like calculation of neutral oxygen vacancies was 0.8 eV off."}}, "run_times": {"this_property": ["Our DFT code, r²SCAN single point (48 atoms, 16 k-points): 24 s on 4 vCPUs (AMD EPYC).", "Our DFT code, HSE06 single point with band energies (48 atoms, 16 k-points, bands at 1 k-point): 5.1 min on 32 vCPUs (AMD EPYC).", "Our DFT code, r²SCAN single point with band energies (48 atoms, 36 k-points, bands at 4 k-points): 16 s on 16 vCPUs (AMD EPYC).", "Our DFT code, r²SCAN DFPT Γ-point phonons, permittivity and Born charges with their ground state (48 atoms, 16 k-points, further k-points of its own for the field's response): 3.8 min on 16 vCPUs (AMD EPYC).", "pydefect, finite-size charge corrections, 19 runs: 2 to 9 s each on 4 vCPUs, summing to 75 s.", "Its runs, timed or not, include those on the perfect crystal, and any on an element, but not those behind its hull of competing phases."]}}